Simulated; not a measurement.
{"formula": "SrCu2S2", "space_group": "Pnma", "property": "orbital make-up of the electronic states", "method": {"name": "r²SCAN, with Löwdin's projections of the states", "program": "our DFT code", "known_error": "In our tests on 61 crystals, our DFT code and VASP agreed within 0.05 eV on a centre and 1 point on a share nine times in ten, but another choice of orbitals often changes a share by 10 to 60% of itself, and typically moves a centre by 0.1 eV, or by 0.3 for an early metal's d and 0.7 for a metal's p."}, "notes": ["Our DFT code projects the states on free atoms' orbitals, made orthogonal by Löwdin's method, and our own script averages over energy, so counts and shares are approximate.", "A shell's centre is the mean energy of the middle 80% of its filled states, over all its element's atoms, and its marks are the means around their 10% and 90% points. Its count includes its share of the bonds, so a formally empty shell has one too.", "Energies are from the valence-band top, and states are counted down to −12 eV, or −17 for S 3p. A shell may have gaps between its marks, so its centre is a mean and needn't be a level. Weight in a distant band can pull a mark far out, and the centre too.", "The shares of the highest filled and the lowest empty state are means over any states that are degenerate with them. Those within 0.3 eV can differ, since a flatter band nearby can outweigh that state.", "The empty d shell of Sr is projected on for the shares, and not for the counts.", "The d shell of Sr is wide enough to take in part of the neighbours' states, so its weight in the filled states can be too high.", "The remaining notes are on the crystal's structure and ground state.", "r²SCAN puts Cu's and Ag's filled d levels too high, so such a compound's gap is typically 0.6 to 1.1 eV too narrow, and can close."], "caution": "Some of these results are doubtful; see the notes after them.", "values": {"filled_shells": {"Cu 3d": {"electrons_per_atom": 9.8, "centre_eV": -2.44, "lower_mark_eV": -4.3, "upper_mark_eV": -1.2}, "S 3p": {"electrons_per_atom": 5.2, "centre_eV": -4.17, "lower_mark_eV": -6.1, "upper_mark_eV": -1.0}}, "shares_within_0.3_eV_of_the_valence_band_top_percent": {"Cu 3d": 48, "S 3p": 47, "Sr 4d": 2, "the rest": 2}, "shares_within_0.3_eV_of_the_conduction_band_bottom_percent": {"Sr 4d": 22, "S 3p": 12, "Cu 3d": 3, "the rest": 63}, "shares_of_the_highest_filled_state_percent": {"S 3p": 52, "Cu 3d": 46, "Sr 4d": 1, "the rest": 1}, "shares_of_the_lowest_empty_state_percent": {"S 3p": 7, "Sr 4d": 6, "Cu 3d": 2, "the rest": 84}}, "structure": {"cell": {"a": 9.212, "b": 3.893, "c": 10.034}, "sites": [["Sr", "4c", 0.249, 0.25, 0.1843], ["Cu", "4c", 0.0536, 0.25, 0.9005], ["Cu", "4c", 0.0757, 0.25, 0.4557], ["S", "4c", 0.3298, 0.25, 0.4692], ["S", "4c", 0.4812, 0.25, 0.8228]], "relaxed_in": "r²SCAN", "starting_structure": "a calculated one from the Open Quantum Materials Database"}, "ground_state": {"method": "r²SCAN", "program": "our DFT code", "energy_above_hull_meV_per_atom": 12, "magnetic_order": "none"}, "notes_on_the_results": {"notes": ["The rest of the states lies in shells that aren't named, such as most elements' outer s, or in no orbital, as between the atoms. At the conduction-band bottom it is so large that the named shells are a poor description. Most metals' empty p shells aren't projected on, so their neighbours' counts and shares take in part of that weight.", "The remaining notes are on the crystal's structure and ground state.", "An estimate puts this formula's other structure higher. It rests on a stored DFT result in VASP's r²SCAN+rVV10, shifted by a fit to the scale of our DFT code's r²SCAN. Only the shift depends on a structure that a learned potential relaxed."]}, "run_times": {"this_property": ["Our DFT code, r²SCAN single point with density of states, 2 runs (20 atoms, 63 k-points, 504-point k-mesh for the density of states): 43 s each on 16 vCPUs (AMD EPYC).", "Of these, the runs added for the analysis of the shells (methods run: r²SCAN) used 11 vCPU-minutes.", "Of these, the runs added for the analysis of the band edges (methods run: r²SCAN) used 11 vCPU-minutes.", "A calculation may also rest on runs that weren't added for it."]}}